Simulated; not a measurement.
{"formula": "Cd2Zn2TeSe3", "space_group": "C2", "property": "second-order optical susceptibility", "method": {"name": "r²SCAN perturbation theory to third order, for the electrons at low frequency with the ions held, on the structure from r²SCAN+rVV10", "program": "The DFT code, with our own scripts for the figures over directions", "known_error": "In our tests on CdTe, ZnGeP₂, GaAs and ZnO, whose gaps in r²SCAN are under 1.5 eV, the largest entries were 1.2, 1.2, 1.35 and 3.2 times those measured with infrared light (ZnO's by Zu et al., arXiv:2304.14532), and a smaller entry was far rougher."}, "notes": ["The response has local fields but no excitons, and keeps r²SCAN's own gap, which is about 1.3 eV on its k-mesh, though a mesh can miss the band edges.", "d is half of χ⁽²⁾, in Voigt's notation with x along a, y along b and z normal to both. Symmetry, and Kleinman's at low frequency, gives the entries that aren't listed, and all change sign in the inverted crystal.", "A powder's d is Kurtz and Perry's root mean square over orientations, which ignores phase matching. The largest d is a size, without its sign.", "The values leave out spin–orbit coupling.", "The remaining notes are on the crystal's structure and ground state.", "The gap in r²SCAN+rVV10 is typically 20 to 30% too narrow, by our tests.", "With spin–orbit coupling a gap in r²SCAN+rVV10 is usually too narrow, so it needn't be nearer the real one than the gap without."], "values": {"powder_d_pm_per_V": 29.1, "largest_d_with_pump_and_harmonic_polarised_alike_pm_per_V": 42.9, "light_polarised_for_that_d": "at θ = 40° from z and φ = 66° from x", "d_pm_per_V": {"d23": -29.8, "d16": 24.6, "d14": -20.9, "d22": -1.71}, "refractive_indices_for_light_polarised": {"along a": 2.602, "along b": 2.622, "at θ = 1° from z and φ = 0° from x": 2.632}, "miller_ratio_pm_per_V": 0.145}, "structure": {"cell": {"a": 13.194, "b": 6.001, "c": 6.009, "beta": 116.52}, "sites": [["Cd", "4c", 0.1294, 0, 0.869], ["Zn", "4c", 0.1299, 0.5229, 0.3917], ["Te", "2a", 0, 0.2897, 0], ["Se", "2b", 0, 0.7364, 0.5], ["Se", "4c", 0.2499, 0.2645, 0.7224]], "relaxed_in": "r²SCAN+rVV10", "starting_structure": "a calculated one from the Open Quantum Materials Database"}, "ground_state": {"method": "r²SCAN+rVV10", "program": "dft", "energy_above_hull_meV_per_atom": 25, "magnetic_order": "none"}, "notes_on_the_results": {"notes": ["Miller's ratio is the powder's d over the cube of the mean linear susceptibility. The run bounds its own numerical error at 0.01 pm/V in an entry of d."]}, "run_times": {"this_property": ["r²SCAN DFPT Raman tensors and χ⁽²⁾ with their ground state (8 atoms, 4×4×4 k-mesh, 9×9×9 k-mesh for the density and further k-points of its own for the field's response): 25 min on 16 vCPUs (AMD EPYC)."]}}